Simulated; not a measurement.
{"material": "amorphous SiO₂/largely crystalline HfO₂ with an oxide layer of 75% Ta and 25% Cs", "family": "dipole layers between amorphous silica and largely crystalline hafnia", "design": {"dopant": "Ta", "codopant": "Cs", "share": 25}, "added_cations_1e14_per_cm2": {"Cs": 1.81, "Ta": 5.44}, "method": "Learned potentials made this structure. NEP89 quenched the two films, and PET-MAD relaxed them, and then, with every mass set to 25 u, melted the middle of the stack at 5000 K, held it at 3200 K for 4.5 ps, cooled it to 1400 K in 9 ps and then to 100 K, and relaxed it. r²SCAN at 500 eV (PAW, Γ point, dipole correction) then relaxed it for up to 12 steps, towards 0.12 eV/Å. Atoms tagged 0 stayed where the potentials put them, and those tagged 2 moved as one body. The undoped stacks' and crystalline oxides' values were calculated beforehand in the DFT code, with the same PAW files. A threshold shift is the vacuum step of a blank, which is the same stack with a layer of HfO₂, less this stack's.", "check_against_measurements": "This method missed its check: for six elements, differences between mean shifts were 0.32 V off, where 0.25 was allowed and predicting no change gives 0.44. That supports a large change's direction, and not its size. The other quantities are unchecked. No measured shift was compared for Cs.", "limits": "There is no silicon channel, gate metal or fixed charge, and the layer was put at the interface by hand. The potentials have no explicit long-range electrostatics. PET-MAD's energies favour large dipoles more than r²SCAN's do, so it probably exaggerates differences between layers. The slab's free faces can set its gap. The melt's height is fixed by an assumed volume for each oxide, which the added thickness mostly repeats.", "note": "This is one small glass. Its step scatters from glass to glass by 0.6 to 1.2 V, depending on the layer, so only the mean of many is a prediction. A state's shares are as the DFT code divides it among the atoms, and another division would give other shares.", "zero_of_the_shifts": "The blank only adds HfO₂ to HfO₂, which should shift nothing, yet its vacuum step lies 0.26 ± 0.05 V from that of the stack with no layer, for an unknown cause. So the zero of these shifts is unsure by about that much, and those from the blank were mostly more negative than the measured ones.", "threshold_shift_of_all_cells_V": {"mean": -0.837, "standard_error": 0.093, "cells": 128, "mean_from_the_stack_with_no_layer": -0.572}, "r2SCAN": {"vacuum_step_hafnia_less_silica_eV": 0.426, "slab_gap_eV": 3.417, "highest_filled_state_shares": {"O": 0.95, "Si": 0.0, "Hf": 0.05, "Ta": 0.0, "Cs": 0.0}, "lowest_empty_state_shares": {"O": 0.33, "Si": 0.01, "Hf": 0.05, "Ta": 0.6, "Cs": 0.0}, "threshold_shift_V": -2.812, "largest_force_left_eV_per_angstrom": 0.052, "dopants": {"Cs": {"effective_coordination_number": 5.52, "oxygen_bond_angstrom": 3.13, "share_of_its_oxygens_on_Si": 0.47, "share_of_its_oxygens_on_Hf": 0.27}, "Ta": {"effective_coordination_number": 4.71, "oxygen_bond_angstrom": 1.923, "share_of_its_oxygens_on_Si": 0.12, "share_of_its_oxygens_on_Hf": 0.64}}, "Si_O_Si_bridges": 46, "oxygens_on_one_Si": 4, "O_O_bonds": 0}, "structure_from_the_learned_potentials": {"cell_angstrom": [10.5, 10.5, 30.0], "elements": "O Si Si Si O O O Si O O O Si Si O Si O Si Si Si O Si O O Si O O O Si Si O O O O O Si O O Si O O Si O O O O Si O O Si O O O O Si O Si O O O Si Si O O Si O O O O O O O O Hf O O Hf O O O O Hf O O Hf Hf O Hf O O O Hf O Hf O O O O O Hf O Hf O O O Hf O O Hf O O Hf Hf O O Hf O O O O Hf Hf O O O O Hf O Hf O O Hf O O O Hf O O O Hf O Hf O O Hf O O O Ta O O Cs O Ta O Ta O O Cs O O O Ta O O O O Ta Ta", "tags": "111000111110010001101110010110011100010110000011001010110000011100100001212122111212211222111112212121112212111121222211221111222212112222221121111111111111111111111111", "positions_angstrom": [[5.819, 4.624, 11.524], [4.236, 4.844, 11.205], [6.728, 6.962, 9.099], [1.159, 3.825, 5.998], [6.919, 7.622, 6.014], [6.469, 1.469, 6.236], [10.312, 4.179, 9.973], [9.827, 3.944, 11.519], [9.357, 0.202, 13.169], [7.576, 0.666, 11.253], [3.661, 1.045, 10.935], [8.874, 3.632, 6.324], [10.361, 4.846, 8.499], [2.077, 2.801, 14.152], [3.841, 4.795, 5.802], [1.033, 4.197, 7.585], [7.846, 0.888, 6.913], [7.087, 1.303, 9.839], [4.346, 10.4, 10.027], [4.77, 3.497, 5.403], [7.188, 4.432, 10.668], [9.882, 0.647, 10.349], [2.433, 0.353, 13.235], [8.081, 8.376, 6.898], [1.217, 0.791, 8.235], [0.556, 4.436, 12.486], [1.856, 8.238, 7.416], [2.281, 0.785, 11.689], [0.53, 10.46, 9.464], [8.982, 2.022, 6.617], [10.392, 9.069, 8.868], [8.444, 4.793, 11.677], [6.306, 7.562, 10.519], [3.385, 1.079, 15.734], [2.26, 1.358, 7.132], [3.602, 4.779, 7.401], [3.718, 9.927, 8.626], [9.09, 0.939, 11.755], [2.317, 4.683, 5.21], [7.269, 2.924, 10.051], [1.874, 3.467, 12.698], [7.567, 8.204, 8.457], [1.594, 2.268, 5.984], [10.159, 4.002, 5.372], [4.715, 6.122, 5.481], [6.066, 3.047, 6.286], [3.966, 6.439, 11.004], [5.63, 0.73, 9.608], [0.318, 7.854, 7.892], [0.245, 6.421, 8.665], [1.574, 10.161, 10.713], [8.157, 9.908, 6.357], [9.392, 2.494, 12.002], [4.162, 3.597, 8.344], [7.345, 2.834, 18.751], [4.978, 7.685, 11.41], [7.372, 3.883, 5.762], [3.384, 2.216, 7.945], [7.768, 0.681, 8.498], [3.17, 9.232, 7.249], [5.41, 7.195, 6.49], [3.953, 3.999, 9.863], [7.366, 5.522, 9.479], [2.19, 1.214, 14.627], [5.585, 6.609, 8.005], [2.811, 0.039, 6.356], [1.566, 2.244, 11.656], [9.612, 7.793, 6.771], [8.996, 4.578, 7.646], [4.389, 8.449, 6.558], [5.712, 3.369, 7.858], [4.334, 9.098, 10.986], [4.18, 10.463, 24.361], [8.966, 9.526, 16.011], [5.653, 10.464, 22.977], [2.752, 10.454, 20.506], [2.888, 8.72, 24.734], [8.173, 6.962, 22.782], [9.469, 1.207, 17.246], [7.078, 8.828, 21.253], [8.294, 3.154, 16.948], [8.176, 3.463, 22.783], [1.907, 8.741, 21.107], [4.18, 3.463, 24.364], [6.764, 5.216, 23.268], [2.184, 0.704, 18.62], [2.41, 6.78, 20.535], [5.648, 6.964, 22.974], [0.081, 1.713, 24.785], [0.081, 8.714, 24.787], [3.418, 2.105, 17.835], [1.991, 3.242, 18.882], [8.084, 3.547, 20.565], [4.658, 10.344, 20.043], [1.542, 5.076, 21.2], [2.927, 10.464, 22.776], [5.328, 8.712, 24.79], [10.227, 10.487, 19.432], [9.432, 3.463, 24.365], [3.271, 7.881, 18.914], [1.514, 5.218, 23.262], [1.92, 1.71, 21.099], [9.034, 5.358, 19.742], [3.586, 3.76, 16.684], [1.518, 1.715, 23.261], [0.396, 6.966, 22.972], [7.029, 0.513, 15.16], [6.768, 1.713, 23.27], [5.827, 9.077, 16.966], [0.743, 9.151, 17.381], [1.802, 7.528, 17.398], [7.929, 6.979, 20.625], [5.652, 3.464, 22.977], [9.483, 8.31, 20.675], [1.517, 8.716, 23.26], [0.401, 10.465, 22.971], [0.079, 5.215, 24.787], [5.326, 5.215, 24.79], [1.058, 6.51, 18.99], [0.329, 1.938, 18.94], [9.43, 6.964, 24.364], [8.178, 10.457, 22.784], [8.427, 5.176, 16.832], [9.728, 2.441, 20.458], [10.087, 3.684, 17.929], [6.089, 1.082, 19.42], [2.925, 3.466, 22.78], [9.435, 10.461, 24.363], [8.139, 5.216, 24.738], [8.141, 1.716, 24.739], [8.672, 10.036, 20.825], [2.885, 5.22, 24.733], [2.456, 7.508, 13.699], [7.706, 10.262, 18.993], [6.766, 8.714, 23.267], [2.921, 6.973, 22.778], [0.4, 3.466, 22.972], [2.889, 1.716, 24.733], [4.177, 6.965, 24.362], [5.329, 1.713, 24.79], [2.978, 3.688, 20.6], [6.472, 7.267, 19.363], [8.139, 8.713, 24.74], [5.106, 7.599, 18.126], [6.472, 3.43, 15.937], [8.908, 2.517, 15.092], [6.999, 1.74, 21.104], [4.034, 7.544, 14.451], [4.536, 9.413, 14.641], [0.726, 0.768, 15.154], [8.089, 6.976, 14.598], [7.011, 5.171, 21.218], [5.428, 0.028, 15.879], [9.075, 7.629, 18.081], [9.437, 9.481, 17.878], [5.345, 7.603, 12.947], [4.721, 5.658, 14.539], [0.73, 7.388, 11.608], [3.557, 7.422, 16.35], [3.834, 5.435, 20.159], [5.265, 1.177, 17.471], [9.852, 5.685, 17.969], [5.618, 5.889, 17.247], [3.209, 4.293, 12.319], [0.521, 6.262, 16.539], [4.432, 2.514, 19.554], [5.085, 4.623, 16.055], [9.297, 0.72, 15.113]]}, "structure_after_r2SCAN": {"cell_angstrom": [10.5, 10.5, 30.0], "elements": "O Si Si Si O O O Si O O O Si Si O Si O Si Si Si O Si O O Si O O O Si Si O O O O O Si O O Si O O Si O O O O Si O O Si O O O O Si O Si O O O Si Si O O Si O O O O O O O O Hf O O Hf O O O O Hf O O Hf Hf O Hf O O O Hf O Hf O O O O O Hf O Hf O O O Hf O O Hf O O Hf Hf O O Hf O O O O Hf Hf O O O O Hf O Hf O O Hf O O O Hf O O O Hf O Hf O O Hf O O O Ta O O Cs O Ta O Ta O O Cs O O O Ta O O O O Ta Ta", "tags": "111000111110010001101110010110011100010110000011001010110000011100100001212122111212211222111112212121112212111121222211221111222212112222221121111111111111111111111111", "positions_angstrom": [[5.825, 4.606, 11.514], [4.245, 4.845, 11.192], [6.727, 6.963, 9.104], [1.159, 3.825, 5.998], [6.919, 7.622, 6.014], [6.469, 1.469, 6.236], [10.295, 4.145, 9.946], [9.826, 3.948, 11.501], [9.335, 0.163, 13.128], [7.562, 0.678, 11.236], [3.66, 1.023, 10.956], [8.874, 3.632, 6.324], [10.361, 4.846, 8.499], [2.006, 2.806, 14.09], [3.841, 4.795, 5.802], [1.033, 4.197, 7.585], [7.846, 0.888, 6.913], [7.077, 1.318, 9.83], [4.353, 10.404, 10.027], [4.77, 3.497, 5.403], [7.191, 4.433, 10.66], [9.865, 0.661, 10.329], [2.293, 0.354, 13.196], [8.081, 8.376, 6.898], [1.217, 0.791, 8.235], [0.554, 4.471, 12.439], [1.856, 8.238, 7.416], [2.245, 0.802, 11.656], [0.517, 10.465, 9.459], [8.982, 2.022, 6.617], [10.392, 9.069, 8.868], [8.449, 4.803, 11.654], [6.347, 7.562, 10.534], [3.262, 1.047, 15.661], [2.26, 1.358, 7.132], [3.602, 4.779, 7.401], [3.718, 9.927, 8.626], [9.075, 0.947, 11.749], [2.317, 4.683, 5.21], [7.282, 2.935, 10.025], [1.86, 3.492, 12.644], [7.567, 8.204, 8.457], [1.594, 2.268, 5.984], [10.159, 4.002, 5.372], [4.715, 6.122, 5.481], [6.066, 3.047, 6.286], [4.015, 6.429, 10.928], [5.61, 0.771, 9.584], [0.318, 7.854, 7.892], [0.245, 6.421, 8.665], [1.562, 10.161, 10.688], [8.157, 9.908, 6.357], [9.394, 2.5, 11.994], [4.162, 3.597, 8.344], [7.154, 2.77, 18.661], [4.987, 7.674, 11.393], [7.372, 3.883, 5.762], [3.384, 2.216, 7.945], [7.768, 0.681, 8.498], [3.17, 9.232, 7.249], [5.41, 7.195, 6.49], [3.956, 3.982, 9.859], [7.365, 5.521, 9.464], [2.064, 1.224, 14.578], [5.585, 6.609, 8.005], [2.811, 0.039, 6.356], [1.576, 2.283, 11.573], [9.612, 7.793, 6.771], [8.996, 4.578, 7.646], [4.389, 8.449, 6.558], [5.712, 3.369, 7.858], [4.379, 9.095, 10.958], [3.986, 10.389, 24.267], [8.816, 9.488, 15.948], [5.459, 10.39, 22.882], [2.559, 10.377, 20.419], [2.694, 8.647, 24.639], [7.979, 6.888, 22.688], [9.276, 1.173, 17.14], [6.883, 8.77, 21.149], [8.088, 3.123, 16.875], [7.982, 3.389, 22.689], [1.716, 8.668, 21.004], [3.986, 3.39, 24.27], [6.571, 5.142, 23.174], [2.023, 0.643, 18.524], [2.237, 6.702, 20.46], [5.454, 6.891, 22.88], [-0.113, 1.639, 24.69], [-0.113, 8.641, 24.692], [3.254, 2.036, 17.766], [1.845, 3.187, 18.798], [7.877, 3.493, 20.485], [4.457, 10.272, 19.928], [1.362, 4.998, 21.099], [2.733, 10.39, 22.681], [5.134, 8.638, 24.695], [10.034, 10.463, 19.358], [9.238, 3.389, 24.27], [3.094, 7.787, 18.82], [1.32, 5.144, 23.168], [1.689, 1.636, 20.977], [8.847, 5.307, 19.656], [3.375, 3.689, 16.583], [1.324, 1.642, 23.167], [0.202, 6.893, 22.877], [6.898, 0.483, 15.084], [6.574, 1.64, 23.175], [5.693, 8.98, 16.796], [0.565, 9.096, 17.331], [1.609, 7.478, 17.323], [7.727, 6.919, 20.533], [5.458, 3.391, 22.883], [9.274, 8.261, 20.521], [1.323, 8.642, 23.166], [0.208, 10.391, 22.876], [-0.115, 5.141, 24.693], [5.132, 5.141, 24.696], [0.87, 6.429, 18.905], [0.181, 1.904, 18.92], [9.236, 6.89, 24.27], [7.984, 10.384, 22.689], [8.239, 5.115, 16.784], [9.549, 2.448, 20.379], [9.931, 3.626, 17.847], [5.908, 1.008, 19.332], [2.731, 3.392, 22.686], [9.241, 10.388, 24.269], [7.945, 5.142, 24.643], [7.947, 1.642, 24.644], [8.466, 9.988, 20.735], [2.691, 5.146, 24.639], [2.391, 7.51, 13.398], [7.52, 10.204, 18.882], [6.572, 8.64, 23.173], [2.727, 6.899, 22.684], [0.206, 3.392, 22.877], [2.695, 1.643, 24.638], [3.983, 6.892, 24.268], [5.135, 1.64, 24.696], [2.817, 3.624, 20.53], [6.291, 7.237, 19.238], [7.945, 8.639, 24.646], [4.925, 7.568, 18.024], [6.264, 3.41, 15.861], [8.713, 2.495, 15.008], [6.839, 1.644, 21.008], [3.873, 7.56, 14.328], [4.376, 9.425, 14.5], [0.609, 0.814, 15.136], [7.778, 7.032, 14.788], [6.807, 5.11, 21.113], [5.291, -0.012, 15.779], [8.883, 7.556, 17.958], [9.247, 9.399, 17.822], [5.325, 7.58, 12.934], [4.538, 5.668, 14.47], [0.062, 7.712, 12.002], [3.317, 7.458, 16.196], [3.667, 5.36, 20.108], [5.107, 1.084, 17.392], [9.711, 5.6, 17.9], [5.335, 5.814, 17.204], [3.217, 4.293, 12.297], [0.344, 6.217, 16.444], [4.278, 2.451, 19.474], [4.853, 4.578, 15.963], [9.177, 0.722, 15.119]]}, "run_times": ["melt and quench of 2 cells with the learned potential PET-MAD, 64 runs (168 atoms): 2,110 to 6,771 s each on 4 vCPUs (AMD EPYC, Intel Xeon).", "r²SCAN relaxation, 128 runs (168 atoms): 144 to 1,174 s each on 16 vCPUs (AMD EPYC, Intel Xeon).", "HSE06 single point, 4 runs (168 atoms): 467 to 1,101 s each on 16 vCPUs (AMD EPYC)."]}